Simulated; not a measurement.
{"formula": "HoFeTeO6", "space_group": "P-31c", "property": "refractive index and optical absorption", "method": {"name": "r²SCAN+U by independent particles, moved to HSE06's gap, without excitons, local fields, phonons or spin–orbit coupling", "program": "our DFT code", "known_error": "We have no test on magnets or with 4f electrons held in the core, and in our tests on 54 other crystals with direct gaps over 1.2 eV, it missed the refractive index measured below the gap by 3% on average."}, "notes": ["The onsets share the error of HSE06's gap. In our tests on 44 magnetic insulators of 3d metals, HSE06 missed the measured gap, mostly an edge of absorption, by 0.7 eV on average, and was usually too wide.", "The remaining notes are on the crystal's structure and ground state.", "Ho is calculated as trivalent, with its 4f electrons held in the core, so their moment and levels are left out. Its PAW file is pslibrary's, regenerated with an added f projector that was set by agreement with VASP.", "In our tests on oxides, the gap in r²SCAN with a U missed measured ones by 0.5 eV on average, and was about as often too wide as too narrow.", "The ground state's values with spin–orbit coupling are our DFT code's without it, plus the changes that VASP finds in r²SCAN+U, since our DFT code can't add it with our PAW files that hold 4f electrons in the core.", "r²SCAN+U can choose the wrong magnetic order, or give one to a crystal that really has none."], "caution": "Some of these results are doubtful; see the notes after them.", "structure": {"cell": {"a": 5.156, "c": 9.635}, "sites": [["Ho", "2b", 0, 0, 0], ["Fe", "2c", "1/3", "2/3", 0.25], ["Te", "2d", "2/3", "1/3", 0.25], ["O", "12i", 0.0147, 0.3665, 0.6386]], "relaxed_in": "r²SCAN+U (U = 2.5 eV on Fe)", "starting_structure": "a guess, made by putting other elements into another crystal's structure, and relaxing or resizing it with learned potentials"}, "values": {"refractive_index_at_long_wavelengths": 1.95, "electronic_permittivity": 3.8, "refractive_index_at_589_nm": 1.99, "refractive_index_at_589_nm_by_polarisation": {"across c": 2.02, "along c": 1.93}, "birefringence_at_long_wavelengths": 0.081, "birefringence_at_589_nm": 0.091, "abbe_number": 30, "onset_of_direct_absorption_at_1_per_μm_eV": 3.93, "onset_above_band_gap_eV": 0.05, "onset_of_direct_absorption_at_10_per_μm_eV": 4.58, "direct_absorption_at_589_nm_per_μm": 0, "efficiency_of_an_ideal_solar_cell_0.5_μm_thick_by_direct_absorption_percent": 0.1}, "ground_state": {"method": "r²SCAN+U", "program": "our DFT code", "energy_above_hull_meV_per_atom": 3, "magnetic_order_without_4f_moments": "antiferromagnetic"}, "notes_on_the_results": {"notes": ["Every transition is moved up by 1.07 eV, which makes the least direct gap 3.92 eV, as in HSE06. The band gap in HSE06 is 3.88 eV, and without phonons nothing is absorbed between the two.", "The transition across r²SCAN+U's least direct gap is forbidden or nearly so: its Kane energy 2|p|²/m is under 0.01 eV. The first transition at that point whose mean Kane energy is 1 eV or more lies 2.48 eV higher.", "The polarisations' onsets lie close together: their spread, from where one reaches 1 per μm to where all do, is 0.04 eV.", "Up to 11 eV, the mean ε₂, smoothed by 0.1 eV, has peaks of 0.41 at 4.1 eV, 1.8 at 5.1 eV, 3.0 at 6.6 eV and 3.8 at 9.5 eV.", "In a magnet one shift for all transitions is crude, and those within an ion's own shell, which colour many such crystals, are missing. If p, d or f levels of Te form a band edge, spin–orbit coupling mixes them, which can brighten a weak or forbidden transition, though not one that parity forbids. The 4f electrons of Ho are held in the core, so every transition from or to them is missing, and the real crystal can absorb light below these onsets.", "The order of its spins splits polarisations that the given structure makes alike, so the spread of the onsets is unsure, and the birefringence may owe something to that order."]}, "run_times": {"this_property": ["Our DFT code, HSE06 single point with band energies (36 atoms, 16 k-points, bands at 8 k-points, spin-polarised): 13 min on 16 vCPUs (Intel Xeon).", "Our DFT code, r²SCAN+U single point with independent-particle optics (36 atoms, 128 k-points, 297 bands, k·p interpolation between the k-points, spin-polarised): 6.5 min on 16 vCPUs (Intel Xeon).", "Our DFT code, r²SCAN+U single point with independent-particle optics (36 atoms, 128 k-points, 1 k-point for the optics, 94 empty bands, spin-polarised): 2.8 min on 16 vCPUs (Intel Xeon).", "Together these used 5.9 vCPU-hours."]}}